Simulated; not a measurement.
{"formula": "La2Pd4ZnAs3", "space_group": "P-4m2", "property": "optical response and colour of a metal", "method": {"name": "r²SCAN", "program": "dft", "known_error": "In our tests on 21 metals, its reflectance near 633 nm missed the measured one by 4 percentage points in the median, but by 19 to 28 in copper, TiN and AuAl₂, and in an earlier test by 38 in VN."}, "notes": ["The spectrum is that of independent particles, without local fields or spin–orbit coupling. The free electrons' damping isn't calculated, but taken as 0.1 eV. The transitions between bands are smeared by 0.1 eV, and their lifetimes, which would smooth peaks and dips, are left out.", "A reflectance is a flat surface's at normal incidence, and the colour is that of its mirror reflection in daylight. They and ε are means over polarisations. The film is free-standing and has that mean ε, and the sunlight is AM1.5G. The sphere is far smaller than the wavelength, and a value for a range is a mean over photon energy.", "r²SCAN misplaces the f levels of La, so the transitions from or to them are unreliable.", "The lowest plasmon is taken as the first energy at which ε₁ rises through zero with an ε₂ under 2, or under 5 if that zero is sharp. The strongest peak of energy loss can lie far higher. Over 8 eV ε₁ often grazes zero, so the plasmon can be many eV wide, and another zero could have counted. Its energy hasn't been tested against measurement."], "structure": {"cell": {"a": 4.354, "c": 10.235}, "sites": [["La", "2g", 0, 0.5, 0.2426], ["Pd", "1a", 0, 0, 0], ["Pd", "1b", 0.5, 0.5, 0], ["Pd", "2g", 0, 0.5, 0.6227], ["Zn", "1c", 0.5, 0.5, 0.5], ["As", "1d", 0, 0, 0.5], ["As", "2g", 0, 0.5, 0.8639]], "relaxed_in": "r²SCAN", "starting_structure": "a calculated one from the Alexandria database"}, "values": {"unscreened_plasma_energy_of_free_electrons_eV": 3.69, "least_unscreened_plasma_energy_over_polarisations_eV": 2.8, "polarisation_of_plasmon_and_onset": "across c", "lowest_plasmon_eV": 13.11, "interband_onset_eV": null, "reflectance_percent": {"450 nm": 41, "550 nm": 40, "633 nm": 47, "650 nm": 47}, "permittivity_at_633_nm": {"ε1": 0.69, "ε2": 14}, "interband_ε2": {"0.5 eV": 73, "0.75 eV": 34, "1 eV": 20, "1.25 eV": 17, "1.5 eV": 16, "2 eV": 13, "3 eV": 10, "5 eV": 7.3}, "colour_CIELAB": {"L*": 71, "a*": 5, "b*": 1, "C*": 5}, "sunlight_absorbed_by_an_opaque_piece_percent": 48, "daylight_through_a_10_nm_film_percent": 36, "width_of_hyperbolic_range_eV": 0.0, "absorption_of_a_small_sphere_in_water_um2_per_um3": {"400 to 700 nm": 19, "700 to 1350 nm": 8.2}, "mean_interband_ε2_from_800_to_2500_nm": 28}, "ground_state": {"method": "r²SCAN", "program": "dft", "energy_above_hull_meV_per_atom": 65, "magnetic_order": "none"}, "notes_on_the_results": {"notes": ["The free electrons' plasma energy is 3.69 eV (4.1 across c and 2.8 along c). The plasmon is given for light polarised across c, where the crystal conducts best. That polarisation's ε₁ first rises through zero at 1.49 eV, but with an ε₂ of 14 that is too damped to count as a plasmon. The lowest zero that is sharp, or has little loss, is the plasmon at 13.11 eV.", "For light polarised across c, the ε₂ of the transitions between bands is already over 1 at 0.3 eV, the lowest energy that is looked at, so no onset is given. A clear window, in which it stays under 1 just above the plasmon, is looked for only where the plasmon lies under 5 eV.", "At 633 nm, by axis, ε is 2.3 + 14i across c and −2.6 + 13i along c. Depending on the polarisation, it reflects 46% across c and 51% along c, a contrast of 5 points.", "The absorption of a small sphere of it in water has no strong, clear peak between 0.5 and 5 eV, but rises to 53 μm² per μm³ by 5 eV. The sphere's plasmon needs ε₁ near −3.5 and a small ε₂.", "From 1.50 eV to 2.26 eV, ε₁ is negative for one polarisation and positive for another, and that is the widest of several such stretches. But to count as hyperbolic it has to be larger in size than ε₂ in both, and no such range is 0.05 eV wide. Within that stretch it comes nearest at 1.84 eV, where ε is 3.1 + 14i across c and −3.9 + 14i along c."]}, "run_times": {"this_property": ["r²SCAN single point with independent-particle optics (10 atoms, 294 k-points, 147-point k-mesh for the optics, 179 bands, k·p interpolation between the k-points): 1.7 min on 4 vCPUs (AMD EPYC)."]}}